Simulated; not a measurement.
{"formula": "SrAl2S4", "space_group": "Fddd", "property": "point defect", "of": {"defect": "interstitial Sr"}, "method": {"name": "HSE06 supercell at one k-point, with the atoms held where r²SCAN left them after a search in PBEsol, and corrected for its size", "program": "VASP 6.6.1, with our DFT code for the band gap and the permittivities, and pydefect 0.10.1 for the correction", "known_error": "This sort of defect wasn't checked systematically, but donors' levels deeper than 0.1 eV were 0.3 eV from measured ones on average, and anion vacancies' 0.5 eV."}, "notes": ["Charges from +2 to 0 were calculated, in a supercell of 56 atoms whose images lie 11.9 Å apart. There, at one mean-value k-point, away from Γ, VASP relaxed seven defect structures with PBEsol, and then, with r²SCAN, the best at each charge that the defect held. A relaxation stops, often at its first step in the second functional, once it is predicted to gain under 4 meV more in the first or 8 meV in the second, and that gain is counted. One that runs out of steps may have up to 50 meV left. The size correction (after Kumagai and Oba) uses a static permittivity of 7.4 to 8.2 by axis.", "Only its likeliest places were calculated, so a lower one may have been missed. Only the nearest neighbours are listed, so longer bonds may be left out.", "The remaining notes are on the crystal's structure and ground state.", "The gap in r²SCAN is typically 20 to 30% too narrow, by our tests."], "caution": "Some of these results are doubtful; see the notes after them.", "structure": {"origin_choice": 2, "cell": {"a": 12.174, "b": 20.55, "c": 21.04}, "sites": [["Sr", "8a", 0.125, 0.125, 0.125], ["Sr", "8b", 0.125, 0.125, 0.625], ["Sr", "16g", 0.125, 0.125, 0.3736], ["Al", "32h", 0.084, 0.303, 0.2499], ["Al", "32h", 0.1219, 0.2627, 0.7504], ["S", "32h", 0.0007, 0, 0.9189], ["S", "32h", 0.0009, 0.2503, 0.6693], ["S", "32h", 0.0097, 0.3459, 0.4992], ["S", "32h", 0.014, 0.0747, 0.7507]], "relaxed_in": "r²SCAN", "starting_structure": "a calculated one from the Materials Project"}, "values": {"host_band_gap_eV": 4.81, "stable_charges": [2, 1, 0], "further_charges_may_be_stable": true, "transition_levels": [{"charges": "+2/+1", "above_valence_band_eV": 3.63, "below_conduction_band_eV": 1.18}, {"charges": "+1/0", "above_valence_band_eV": null, "below_conduction_band_eV": null}]}, "ground_state": {"method": "r²SCAN", "program": "our DFT code", "energy_above_hull_meV_per_atom": 0, "magnetic_order": "none"}, "notes_on_the_results": {"notes": ["VASP then ran HSE06 on three of the defect's structures and on the perfect cell, with the atoms held. Those are the states that were stable in r²SCAN or might become so, and the hybrid hasn't tested any other charge. The valence-band top is the perfect cell's highest level, moved by r²SCAN's step from its k-point to the true top, and the gap of 4.8 eV is HSE06's by our DFT code.", "A carrier is widely spread in the hybrid. In so small a cell its exchange with itself and the size correction then make its level too deep, so that isn't settled.", "As the Fermi level rises through the gap, the defect's charge goes from +2 to +1, then 0. (+2/+1) lies 3.63 eV above the valence-band top and 1.18 eV below the conduction-band bottom. (+1/0) isn't settled, and came out 4.63 eV above the valence-band top and 0.19 eV below the conduction-band bottom. No negative state was found to be stable in the gap.", "Counting from the valence-band top, the study from r²SCAN's energies, in the same gap, has (+2/+1) at 3.58 eV; (+1/0) not settled.", "At a charge of +2, it has 8 S at 3.00 to 3.16 Å, 4 Al at 3.24 to 3.58 Å and 2 Sr at 3.50 to 3.59 Å. At a charge of +1, with one unpaired electron and 72% of the atoms' spin on two Sr, it has 8 S at 3.05 to 3.21 Å, 4 Al at 3.27 to 3.59 Å and 2 Sr at 3.41 to 3.50 Å. At a charge of 0, it has 8 S at 3.04 to 3.19 Å, 4 Al at 3.35 to 3.60 Å and 2 Sr at 3.52 to 3.54 Å, and one Sr atom has moved 0.7 Å away from it.", "At a charge of 0 a carrier has a wide orbital, which in so small a cell gains up to 0.10 eV too much by exchange with itself, so it may be bound that much less.", "No run was made at a negative charge, since the search stops where PBEsol shows no level of the defect's own for more electrons, so such a state isn't ruled out.", "HSE06 often makes so wide a gap too narrow, by a few tenths of an eV or, in the widest, by over 2 eV, so levels may lie further from one edge or both than is given, and one just inside the true gap may be missed."]}, "run_times": {"this_property": ["Our DFT code, r²SCAN single point (56 atoms, 2×2×2 k-mesh): 31 s on 4 vCPUs (AMD EPYC).", "Our DFT code, HSE06 single point with band energies (56 atoms, 4 k-points, bands at 1 k-point): 3.6 min on 32 vCPUs (AMD EPYC).", "Our DFT code, r²SCAN single point with band energies (56 atoms, 3×3×3 k-mesh, bands at 4 k-points): 23 s on 16 vCPUs (AMD EPYC).", "Our DFT code, r²SCAN DFPT Γ-point phonons, permittivity and Born charges with their ground state (56 atoms, 2×2×2 k-mesh, further k-points of its own for the field's response): 3.5 min on 16 vCPUs (AMD EPYC).", "pydefect, finite-size charge corrections, 9 runs: 2 to 3 s each on 4 vCPUs, summing to 19 s.", "Its runs, timed or not, include those on the perfect crystal, and the semilocal search for the defect's structures."]}}